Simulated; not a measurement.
{"material": "Cu₃Au(111) on AlF₃(10−10) (rhombohedral trifluoride structure)", "family": "metal films on oxides and halides", "design": {"metal": "Cu3Au(111)", "substrate": "AlF3(10-10)"}, "interface": "Cu₃Au(111) on AlF₃(10−10) (rhombohedral trifluoride structure)", "metal_structure": "L1₂", "model": "A clean film on a clean face, at 0 K. It is strained to a common cell with at least six of its atoms to a layer, and never to a smaller one or a multiple of that, even where the two lattices match, so it usually meets the face at many different sites. The work of adhesion is the work to part them, or twice the metal's surface energy if that is less. The contact angle follows from it by the Young–Dupré equation.", "method": "r²SCAN+rVV10 with PAW at 450 eV, in the DFT code. The learned potential PET-MAD searched for the face's reconstruction and the film's placing, and DFT relaxed the lowest that it found, with the ceramic's lower half held and the film's outer layers rigid. There is no dipole correction. Each material's crystal and surface energy, and an insulator's band edges, were calculated once beforehand, and aren't among this design's timed runs.", "check_against_measurements": {"summary": "The work of adhesion was compared with published wetting, mostly read at second hand (Harding 1970, Ogino 1973, Li 1992, Gladkikh 2015, and others). Nearly all is of liquid drops, whose works were divided by 0.78, the median ratio of the liquids' measured tensions to the calculated surface energies. On 46 pairs, changes were 0.73 J/m² off, against 0.84 for predicting none, but changes of substrate alone were no better than predicting none, and Fe, Co and Ni on silica came out about 1 J/m² too low. So the least change is supported only for a change of metal. A single contact angle, fitted to all pairs, does better, at 0.60. Pairs that reacted in the laboratory were left out, though some are allowed here, such as Ti on MgO. The angle was not scored, and the height and the barrier are unchecked. Three pairs that were found later, on Y₂O₃ and BaTiO₃, were missed by 0.4 to 0.6 J/m², and leave those figures nearly as they are. Only 16 of the listed crystals were compared, so the rest are unchecked, as are films of Sb, Bi and compounds.", "properties": {"work of adhesion": {"bar": "missed, with an error in a change of 0.73 J/m² where at most 0.45 was allowed, and 73% of signs right where 80% were needed", "least_change_taken_as_resolved": "0.8 J/m²"}}, "failed": {"a work of adhesion's change between two substrates": "an error in a change of 0.68 J/m², against a bar of 0.45 and 0.60 for predicting no change"}}, "warnings": ["The film is perfectly ordered, and none of its elements is let gather at a face. Its contact angle is only formal."], "work_of_adhesion_J_per_m2": 0.23, "work_to_part_J_per_m2": 0.23, "work_to_part_before_sides_relax_J_per_m2": 0.24, "work_to_part_by_PET_MAD_J_per_m2": 0.15, "contact_angle_degrees": 149, "metal_surface_energy_J_per_m2": 1.63, "ceramic_surface_energy_mean_of_both_faces_J_per_m2": 1.28, "first_layer_above_highest_ceramic_atom_angstrom": 2.42, "first_layer_to_nearest_ceramic_atom": {"Au–F": {"least_angstrom": 2.97, "mean_angstrom": 3.43}, "Au–Al": {"least_angstrom": 4.26, "mean_angstrom": 4.58}, "Cu–F": {"least_angstrom": 2.49, "mean_angstrom": 3.22}, "Cu–Al": {"least_angstrom": 3.82, "mean_angstrom": 4.37}}, "in_the_top_angstrom_of_a_cell_of_the_bare_face": "2 F", "area_angstrom2": 120.0, "film_principal_strains": [0.055, -0.0492], "angle_as_laid_between_film_shortest_in_plane_bond_and_face_shortest_repeat_degrees": 27.5, "k_mesh": [3, 2, 1], "electron_barrier_with_HSE06_edges_eV": 2.54, "ceramic_HSE06_gap_on_its_mesh_eV": 10.71, "barrier_range_over_the_middle_atoms_eV": 0.57, "barrier_definition": "The bulk's HSE06 conduction edge, lined up on the electrostatic potential at the slab's middle atoms, less the slab's r²SCAN+rVV10 Fermi level. The range is the span of those atoms' line-ups. That span is between single sites of a thin, relaxed slab, and isn't the mean's error. In 173 test designs the innermost atoms alone moved the mean by at most about 0.25 eV.", "bulk_HSE06_and_r2SCAN_edges_seconds_on_16_CPUs": 45, "crystals": ["AlF₃ is indexed in R-3c, with a = 4.802 Å, c = 12.491 Å, as DFT relaxed it. It started from the Crystallography Open Database's entry 1000467, which PET-MAD relaxed first.", "Cu₃Au is indexed in Pm-3m, with a = 3.716 Å, as DFT relaxed it. It started from the Crystallography Open Database's entry 9013496, which PET-MAD relaxed first."], "structure_relaxed_by_PET_MAD": {"cell_angstrom": [[3.446, -8.964, 0.0], [13.382, 0.0, 0.0], [0.0, 0.0, 29.112]], "elements": ["F", "F", "F", "F", "F", "F", "Al", "Al", "Al", "Al", "F", "F", "F", "F", "F", "F", "F", "F", "F", "F", "F", "F", "Al", "Al", "Al", "Al", "F", "F", "F", "F", "F", "F", "F", "F", "F", "F", "F", "F", "Al", "Al", "Al", "Al", "F", "F", "F", "F", "F", "F", "F", "F", "F", "F", "F", "F", "Al", "Al", "Al", "Al", "F", "F", "F", "F", "F", "F", "F", "F", "F", "F", "F", "F", "Al", "Al", "Al", "Al", "F", "F", "F", "F", "F", "F", "F", "F", "F", "F", "F", "F", "Al", "Al", "Al", "Al", "F", "F", "F", "F", "F", "F", "Cu", "Cu", "Cu", "Cu", "Cu", "Cu", "Cu", "Cu", "Cu", "Cu", "Cu", "Cu", "Cu", "Cu", "Cu", "Au", "Au", "Au", "Au", "Au", "Cu", "Cu", "Cu", "Cu", "Cu", "Cu", "Cu", "Cu", "Cu", "Cu", "Cu", "Cu", "Cu", "Cu", "Cu", "Au", "Au", "Au", "Au", "Au", "Cu", "Cu", "Cu", "Cu", "Cu", "Cu", "Cu", "Cu", "Cu", "Cu", "Cu", "Cu", "Cu", "Cu", "Cu", "Au", "Au", "Au", "Au", "Au", "Cu", "Cu", "Cu", "Cu", "Cu", "Cu", "Cu", "Cu", "Cu", "Cu", "Cu", "Cu", "Cu", "Cu", "Cu", "Au", "Au", "Au", "Au", "Au"], "positions_angstrom": [[5.56, -7.579, 5.5], [3.837, -3.097, 5.5], [10.051, -1.867, 5.503], [11.774, -6.348, 5.503], [7.228, -4.306, 6.797], [8.951, -8.788, 6.797], [11.08, -5.927, 6.904], [9.357, -1.445, 6.904], [5.32, -8.349, 6.903], [3.597, -3.868, 6.903], [13.48, -3.166, 6.797], [15.203, -7.648, 6.797], [3.221, -5.522, 6.922], [1.498, -1.04, 6.922], [9.692, -4.95, 6.921], [7.97, -0.468, 6.921], [8.913, -2.755, 7.905], [10.636, -7.237, 7.905], [4.112, -7.672, 7.902], [2.389, -3.19, 7.902], [12.054, -5.113, 8.058], [10.331, -0.632, 8.058], [14.152, -2.316, 8.077], [15.875, -6.798, 8.077], [8.296, -4.488, 8.078], [6.573, -0.006, 8.078], [4.864, -3.817, 8.059], [6.587, -8.298, 8.059], [7.981, -6.233, 8.369], [6.258, -1.751, 8.369], [12.75, -1.231, 8.37], [14.473, -5.713, 8.37], [13.593, -3.496, 9.309], [15.316, -7.978, 9.309], [7.09, -3.987, 9.309], [8.813, -8.468, 9.309], [3.382, -5.896, 9.477], [1.659, -1.414, 9.477], [7.332, -7.47, 9.477], [5.609, -2.988, 9.477], [13.162, -5.229, 9.477], [11.439, -0.747, 9.477], [9.56, -4.562, 9.477], [7.837, -0.08, 9.477], [10.985, -2.468, 9.749], [12.708, -6.95, 9.749], [5.843, -6.496, 9.749], [4.12, -2.014, 9.749], [4.96, -4.272, 10.606], [6.682, -8.753, 10.606], [11.818, -4.712, 10.605], [10.095, -0.228, 10.605], [8.085, -6.636, 10.956], [6.368, -2.151, 10.953], [10.304, -3.743, 10.823], [12.025, -8.224, 10.82], [4.482, -6.004, 10.822], [2.759, -1.522, 10.822], [12.56, -0.857, 10.952], [14.284, -5.338, 10.951], [4.074, -7.735, 11.047], [2.353, -3.253, 11.042], [8.843, -2.728, 11.043], [10.557, -7.216, 11.037], [9.684, -4.96, 11.998], [7.966, -0.474, 12.001], [3.212, -5.512, 11.999], [1.488, -1.03, 12.0], [11.047, -2.883, 12.257], [12.762, -7.336, 12.231], [1.815, -4.416, 12.289], [3.534, -8.902, 12.292], [9.384, -6.708, 12.288], [7.662, -2.222, 12.289], [5.613, -6.151, 12.257], [3.893, -1.672, 12.248], [7.063, -3.978, 12.458], [8.78, -8.46, 12.473], [13.579, -3.515, 12.464], [15.295, -8.001, 12.462], [12.714, -1.192, 13.494], [14.446, -5.669, 13.49], [7.985, -6.286, 13.503], [6.258, -1.803, 13.498], [4.198, -8.07, 13.606], [2.485, -3.585, 13.602], [6.591, -5.326, 13.373], [4.858, -0.851, 13.379], [12.32, -2.84, 13.383], [14.031, -7.31, 13.359], [8.712, -2.394, 13.603], [10.44, -6.875, 13.598], [12.036, -3.63, 14.794], [13.676, -8.091, 14.754], [5.856, -4.932, 14.79], [4.08, -0.479, 14.778], [7.734, -9.583, 17.17], [7.121, -14.958, 17.238], [16.474, -11.39, 17.229], [12.407, -7.803, 17.224], [11.807, -13.168, 17.237], [10.034, -8.689, 17.238], [9.432, -14.077, 17.173], [5.358, -10.496, 17.238], [18.152, -15.879, 17.244], [14.093, -12.306, 17.219], [11.525, -15.982, 17.237], [7.467, -12.405, 17.229], [3.423, -8.834, 17.21], [16.202, -14.233, 17.239], [12.142, -10.632, 17.204], [9.76, -11.381, 17.127], [5.694, -7.803, 17.116], [5.1, -13.201, 17.088], [14.441, -9.644, 17.152], [13.816, -14.994, 17.085], [8.92, -12.702, 19.31], [4.877, -9.1, 19.331], [17.649, -14.488, 19.328], [13.587, -10.917, 19.325], [9.537, -7.305, 19.334], [11.232, -11.8, 19.334], [7.196, -8.219, 19.309], [6.572, -13.59, 19.33], [15.914, -10.018, 19.332], [15.298, -15.398, 19.32], [9.22, -10.003, 19.313], [8.616, -15.383, 19.306], [4.574, -11.831, 19.318], [13.893, -8.229, 19.326], [13.29, -13.625, 19.312], [10.942, -14.491, 19.321], [6.898, -10.905, 19.316], [2.847, -7.341, 19.327], [15.617, -12.715, 19.325], [11.566, -9.135, 19.319], [10.711, -10.396, 21.467], [10.102, -15.774, 21.467], [6.047, -12.188, 21.467], [15.375, -8.603, 21.467], [14.766, -13.981, 21.467], [8.379, -11.292, 21.467], [4.324, -7.707, 21.467], [17.098, -13.085, 21.467], [13.043, -9.499, 21.467], [12.434, -14.878, 21.467], [10.406, -13.085, 21.467], [6.352, -9.5, 21.467], [5.742, -14.878, 21.467], [15.07, -11.292, 21.467], [11.016, -7.707, 21.467], [8.684, -8.603, 21.467], [8.074, -13.981, 21.467], [4.02, -10.396, 21.467], [16.793, -15.774, 21.467], [12.738, -12.188, 21.467], [7.805, -9.798, 23.612], [7.196, -15.176, 23.612], [16.523, -11.591, 23.612], [12.469, -8.006, 23.612], [11.86, -13.384, 23.612], [10.137, -8.902, 23.612], [9.528, -14.28, 23.612], [5.473, -10.695, 23.612], [18.246, -16.073, 23.612], [14.191, -12.487, 23.612], [11.555, -16.073, 23.612], [7.5, -12.487, 23.612], [3.446, -8.902, 23.612], [16.219, -14.28, 23.612], [12.164, -10.695, 23.612], [9.832, -11.591, 23.612], [5.778, -8.006, 23.612], [5.168, -13.384, 23.612], [14.496, -9.798, 23.612], [13.887, -15.176, 23.612]]}, "structure_relaxed_by_DFT": {"cell_angstrom": [[3.446, -8.964, 0.0], [13.382, 0.0, 0.0], [0.0, 0.0, 29.112]], "elements": ["F", "F", "F", "F", "F", "F", "Al", "Al", "Al", "Al", "F", "F", "F", "F", "F", "F", "F", "F", "F", "F", "F", "F", "Al", "Al", "Al", "Al", "F", "F", "F", "F", "F", "F", "F", "F", "F", "F", "F", "F", "Al", "Al", "Al", "Al", "F", "F", "F", "F", "F", "F", "F", "F", "F", "F", "F", "F", "Al", "Al", "Al", "Al", "F", "F", "F", "F", "F", "F", "F", "F", "F", "F", "F", "F", "Al", "Al", "Al", "Al", "F", "F", "F", "F", "F", "F", "F", "F", "F", "F", "F", "F", "Al", "Al", "Al", "Al", "F", "F", "F", "F", "F", "F", "Cu", "Cu", "Cu", "Cu", "Cu", "Cu", "Cu", "Cu", "Cu", "Cu", "Cu", "Cu", "Cu", "Cu", "Cu", "Au", "Au", "Au", "Au", "Au", "Cu", "Cu", "Cu", "Cu", "Cu", "Cu", "Cu", "Cu", "Cu", "Cu", "Cu", "Cu", "Cu", "Cu", "Cu", "Au", "Au", "Au", "Au", "Au", "Cu", "Cu", "Cu", "Cu", "Cu", "Cu", "Cu", "Cu", "Cu", "Cu", "Cu", "Cu", "Cu", "Cu", "Cu", "Au", "Au", "Au", "Au", "Au", "Cu", "Cu", "Cu", "Cu", "Cu", "Cu", "Cu", "Cu", "Cu", "Cu", "Cu", "Cu", "Cu", "Cu", "Cu", "Au", "Au", "Au", "Au", "Au"], "positions_angstrom": [[5.56, -7.579, 5.5], [3.837, -3.097, 5.5], [10.051, -1.867, 5.503], [11.774, -6.348, 5.503], [7.228, -4.306, 6.797], [8.951, -8.788, 6.797], [11.08, -5.927, 6.904], [9.357, -1.445, 6.904], [5.32, -8.349, 6.903], [3.597, -3.868, 6.903], [13.48, -3.166, 6.797], [15.203, -7.648, 6.797], [3.221, -5.522, 6.922], [1.498, -1.04, 6.922], [9.692, -4.95, 6.921], [7.97, -0.468, 6.921], [8.913, -2.755, 7.905], [10.636, -7.237, 7.905], [4.112, -7.672, 7.902], [2.389, -3.19, 7.902], [12.054, -5.113, 8.058], [10.331, -0.632, 8.058], [14.152, -2.316, 8.077], [15.875, -6.798, 8.077], [8.296, -4.488, 8.078], [6.573, -0.006, 8.078], [4.864, -3.817, 8.059], [6.587, -8.298, 8.059], [7.981, -6.233, 8.369], [6.258, -1.751, 8.369], [12.75, -1.231, 8.37], [14.473, -5.713, 8.37], [13.593, -3.496, 9.309], [15.316, -7.978, 9.309], [7.09, -3.987, 9.309], [8.813, -8.468, 9.309], [3.382, -5.896, 9.477], [1.659, -1.414, 9.477], [7.332, -7.47, 9.477], [5.609, -2.988, 9.477], [13.162, -5.229, 9.477], [11.439, -0.747, 9.477], [9.56, -4.562, 9.477], [7.837, -0.08, 9.477], [10.985, -2.468, 9.749], [12.708, -6.95, 9.749], [5.843, -6.496, 9.749], [4.12, -2.014, 9.749], [4.949, -4.275, 10.579], [6.671, -8.757, 10.578], [11.809, -4.716, 10.578], [10.086, -0.232, 10.577], [8.096, -6.658, 10.936], [6.381, -2.166, 10.926], [10.304, -3.741, 10.844], [12.022, -8.221, 10.839], [4.482, -6.01, 10.843], [2.759, -1.527, 10.843], [12.556, -0.84, 10.931], [14.28, -5.319, 10.931], [4.059, -7.734, 11.042], [2.335, -3.252, 11.042], [8.839, -2.736, 11.036], [10.545, -7.231, 11.035], [9.676, -4.972, 11.974], [7.962, -0.485, 11.981], [3.196, -5.514, 11.976], [1.474, -1.03, 11.979], [11.079, -2.898, 12.247], [12.792, -7.339, 12.209], [1.802, -4.424, 12.309], [3.52, -8.907, 12.308], [9.373, -6.715, 12.308], [7.654, -2.23, 12.301], [5.626, -6.125, 12.243], [3.909, -1.645, 12.233], [7.048, -3.975, 12.475], [8.758, -8.454, 12.524], [13.567, -3.543, 12.512], [15.28, -8.025, 12.502], [12.726, -1.224, 13.469], [14.456, -5.708, 13.472], [7.976, -6.25, 13.475], [6.252, -1.782, 13.462], [4.217, -8.059, 13.575], [2.515, -3.58, 13.57], [6.563, -5.31, 13.42], [4.832, -0.851, 13.438], [12.304, -2.87, 13.446], [14.007, -7.346, 13.414], [8.738, -2.398, 13.569], [10.47, -6.866, 13.566], [11.944, -3.743, 14.773], [13.544, -8.247, 14.688], [5.718, -4.892, 14.746], [3.942, -0.488, 14.752], [7.734, -9.574, 17.212], [7.11, -14.96, 17.218], [16.468, -11.372, 17.233], [12.4, -7.8, 17.222], [11.788, -13.172, 17.218], [10.026, -8.698, 17.218], [9.414, -14.074, 17.218], [5.355, -10.499, 17.222], [18.143, -15.876, 17.243], [14.074, -12.302, 17.219], [11.509, -15.977, 17.222], [7.451, -12.398, 17.228], [3.406, -8.823, 17.204], [16.192, -14.239, 17.233], [12.127, -10.63, 17.204], [9.747, -11.383, 17.116], [5.684, -7.8, 17.134], [5.083, -13.198, 17.098], [14.431, -9.642, 17.154], [13.805, -14.996, 17.106], [8.919, -12.692, 19.31], [4.87, -9.109, 19.315], [17.646, -14.483, 19.322], [13.582, -10.914, 19.315], [9.532, -7.316, 19.315], [11.236, -11.806, 19.316], [7.189, -8.217, 19.312], [6.577, -13.594, 19.313], [15.908, -10.014, 19.327], [15.294, -15.395, 19.314], [9.22, -10.012, 19.305], [8.608, -15.383, 19.304], [4.565, -11.826, 19.306], [13.886, -8.226, 19.31], [13.281, -13.614, 19.301], [10.942, -14.496, 19.313], [6.889, -10.907, 19.309], [2.84, -7.338, 19.314], [15.611, -12.715, 19.306], [11.558, -9.132, 19.305], [10.719, -10.398, 21.44], [10.11, -15.776, 21.44], [6.055, -12.191, 21.44], [15.383, -8.606, 21.44], [14.774, -13.984, 21.44], [8.387, -11.295, 21.44], [4.333, -7.709, 21.44], [17.106, -13.088, 21.44], [13.051, -9.502, 21.44], [12.442, -14.88, 21.44], [10.415, -13.088, 21.44], [6.36, -9.502, 21.44], [5.751, -14.88, 21.44], [15.078, -11.295, 21.44], [11.024, -7.709, 21.44], [8.692, -8.606, 21.44], [8.083, -13.984, 21.44], [4.028, -10.398, 21.44], [16.801, -15.777, 21.44], [12.746, -12.191, 21.44], [7.813, -9.801, 23.585], [7.204, -15.179, 23.585], [16.532, -11.594, 23.585], [12.477, -8.008, 23.585], [11.868, -13.386, 23.585], [10.145, -8.904, 23.585], [9.536, -14.283, 23.585], [5.481, -10.697, 23.585], [18.254, -16.075, 23.585], [14.2, -12.49, 23.585], [11.563, -16.075, 23.585], [7.508, -12.49, 23.585], [3.454, -8.904, 23.585], [16.227, -14.283, 23.585], [12.172, -10.697, 23.585], [9.84, -11.594, 23.585], [5.786, -8.008, 23.585], [5.176, -13.386, 23.585], [14.504, -9.801, 23.585], [13.895, -15.179, 23.585]]}, "run_times": ["search of a film's placings with PET-MAD (176 atoms): 107 s on 16 vCPUs (AMD EPYC).", "r²SCAN+rVV10 relaxation of a slab, 5 runs (80 to 176 atoms): 61 to 509 s each on 16 vCPUs (AMD EPYC, Intel Xeon).", "r²SCAN+rVV10 levels of a slab (176 atoms): 169 s on 16 vCPUs (AMD EPYC)."]}